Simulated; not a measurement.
{"formula": "KTlPdBr6", "space_group": "C2", "property": "orbital make-up of the electronic states", "method": {"name": "r²SCAN+rVV10, with Löwdin's projections of the states", "program": "our DFT code", "known_error": "In our tests on 61 crystals, our DFT code and VASP agreed within 0.05 eV on a centre and 1 point on a share nine times in ten, but another choice of orbitals often changes a share by 10 to 60% of itself, and typically moves a centre by 0.1 eV, or by 0.3 for an early metal's d and 0.7 for a metal's p."}, "notes": ["Our DFT code projects the states on free atoms' orbitals, made orthogonal by Löwdin's method, and our own script averages over energy, so counts and shares are approximate.", "A shell's centre is the mean energy of the middle 80% of its filled states, over all its element's atoms, and its marks are the means around their 10% and 90% points. Its count includes its share of the bonds, so a formally empty shell has one too.", "Energies are from the valence-band top, and states are counted down to −12 eV, or −17 for K 3p, Tl 6s, Tl 6p and Br 4p. A shell may have gaps between its marks, so its centre is a mean and needn't be a level. Weight in a distant band can pull a mark far out, and the centre too.", "The shares of the highest filled and the lowest empty state are means over any states that are degenerate with them. Those within 0.3 eV can differ, since a flatter band nearby can outweigh that state.", "The rest of the states lies in shells that aren't named, such as most elements' outer s, or in no orbital, as between the atoms. Most metals' empty p shells aren't projected on, so their neighbours' counts and shares take in part of that weight.", "These states are calculated without spin–orbit coupling, which would split Br 4p and Tl 6p.", "The remaining notes are on the crystal's structure and ground state.", "In our tests on compounds of Rh, Ir, Pd, Pt or Au with oxygen or a halogen, the gap in r²SCAN+rVV10 was typically 30 to 50% narrower than HSE06's, which may itself be too wide."], "structure": {"cell": {"a": 7.624, "b": 11.047, "c": 7.083, "beta": 100.1}, "sites": [["K", "2a", 0, 0, 0], ["Tl", "2b", 0, 0.645, 0.5], ["Pd", "2b", 0, 0.2812, 0.5], ["Br", "4c", 0.134, 0.4379, 0.7197], ["Br", "4c", 0.1797, 0.7716, 0.7838], ["Br", "4c", 0.1881, 0.1259, 0.6817]], "relaxed_in": "r²SCAN+rVV10", "starting_structure": "a calculated one from the Alexandria database"}, "values": {"filled_shells": {"K 3p": {"electrons_per_atom": 6.0, "centre_eV": -12.68, "lower_mark_eV": -12.7, "upper_mark_eV": -12.6}, "Tl 6s": {"electrons_per_atom": 1.2, "centre_eV": -6.13, "lower_mark_eV": -10.6, "upper_mark_eV": -4.6}, "Tl 6p": {"electrons_per_atom": 1.4, "centre_eV": null, "lower_mark_eV": null, "upper_mark_eV": -1.9}, "Pd 4d": {"electrons_per_atom": 8.9, "centre_eV": -1.77, "lower_mark_eV": -4.2, "upper_mark_eV": -0.2}, "Br 4p": {"electrons_per_atom": 5.3, "centre_eV": -2.08, "lower_mark_eV": -4.1, "upper_mark_eV": -0.7}}, "shares_within_0.3_eV_of_the_valence_band_top_percent": {"Pd 4d": 55, "Br 4p": 41, "the rest": 4}, "shares_within_0.3_eV_of_the_conduction_band_bottom_percent": {"Br 4p": 53, "Tl 6s": 31, "Pd 4d": 10, "Tl 6p": 1, "the rest": 6}, "shares_of_the_highest_filled_state_percent": {"Pd 4d": 53, "Br 4p": 43, "the rest": 3}, "shares_of_the_lowest_empty_state_percent": {"Br 4p": 48, "Tl 6s": 35, "Pd 4d": 3, "the rest": 14}}, "ground_state": {"method": "r²SCAN+rVV10", "program": "our DFT code", "energy_above_hull_meV_per_atom": 83, "magnetic_order": "none"}, "notes_on_the_results": {"notes": ["Part of Tl 6p lies far down, among the s bands, which pull its lower mark down to −14.7 eV, and can pull its centre too, which comes out at −6.46 eV, so neither is given as a value.", "The highest energy at which K 3p holds most of the states is −12.62 eV, and the next band begins 1.45 eV above that."]}, "run_times": {"this_property": ["Our DFT code, r²SCAN+rVV10 single point with density of states (9 atoms, 4×4×4 k-mesh, 648-point k-mesh for the density of states): 51 s on 16 vCPUs (Intel Xeon)."]}}